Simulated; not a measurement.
{"formula": "RbAtF", "space_group": "I4/mmm", "property": "refractive index and optical absorption", "method": {"name": "r²SCAN with spin–orbit coupling, by independent particles, with the shift that would give HSE06's gap without the coupling, and without excitons, local fields or phonons", "program": "dft", "known_error": "In our tests it missed 15 measured gaps of compounds of Tl, Pb or Bi by 0.4 eV on average, mostly too low, and eight refractive indices were 4% too high."}, "notes": ["Each transition is smeared by 0.1 eV, which limits how well an onset is placed.", "The remaining notes are on the crystal's structure and ground state.", "Nearly all the compounds of At from which the hull is built are copies of like elements' compounds, so a missing competing phase is likelier than usual.", "Spin–orbit coupling, left out unless a result names it, is strong in At. In our r²SCAN tests it raised four astatides' formation energies by 0.2 eV per At atom, lowered KAtF₄'s by as much, and narrowed the astatides' gaps by up to 0.9 eV.", "The ground state's two gaps alone don't show whether spin–orbit coupling has inverted the bands.", "With spin–orbit coupling a gap in r²SCAN+rVV10 is usually too narrow, unless the bands are inverted, so it needn't be nearer the real one than the gap without."], "caution": "The crystal's structure or ground state is in some doubt; see the notes after the results.", "structure": {"cell": {"a": 4.174, "c": 21.387}, "sites": [["Rb", "4e", 0, 0, 0.1814], ["At", "4e", 0, 0, 0.4318], ["F", "4e", 0, 0, 0.3078]], "relaxed_in": "r²SCAN+rVV10", "starting_structure": "a guess, made by putting other elements into another crystal's structure, with its cell estimated from like compounds, by learned potentials and a fit to DFT's volumes"}, "values": {"refractive_index_at_long_wavelengths": 1.98, "electronic_permittivity": 3.92, "refractive_index_at_589_nm": 2.18, "refractive_index_at_589_nm_by_polarisation": {"across c": 1.79, "along c": 2.81}, "birefringence_at_long_wavelengths": 0.602, "birefringence_at_589_nm": 1.023, "abbe_number": null, "onset_of_direct_absorption_at_1_per_μm_eV": 1.8, "onset_above_band_gap_eV": 0.53, "onset_of_direct_absorption_at_10_per_μm_eV": 3.2, "direct_absorption_at_589_nm_per_μm": 2.6, "efficiency_of_an_ideal_solar_cell_0.5_μm_thick_by_direct_absorption_percent": 23.2}, "ground_state": {"method": "r²SCAN+rVV10", "program": "dft", "energy_above_hull_meV_per_atom": 52, "magnetic_order": "none"}, "notes_on_the_results": {"notes": ["Every transition is moved up by 0.60 eV, which without the coupling would make the least direct gap 1.92 eV, as in HSE06. The coupling narrows r²SCAN's least direct gap by 0.65 eV, to 0.67 eV, which the shift makes 1.27 eV. It narrows r²SCAN's band gap by 0.39 eV, and the same change turns the 1.65 eV in HSE06 into 1.26 eV.", "Direct absorption that is under 1 per μm, but can still matter in a thick piece, begins at the least direct gap of 1.27 eV.", "Some polarisation reaches 1 per μm at 1.37 eV, and at 1.87 eV all of them do, a spread of 0.50 eV. By axis, it is first reached at 1.37 eV across c and 1.87 eV along c. In between, the strongest absorption falls back to 1.2 per μm, at 1.86 eV.", "Up to 8 eV, the mean ε₂, smoothed by 0.1 eV, has peaks of 0.82 at 2.3 eV, 6.9 at 4.0 eV, 3.5 at 5.5 eV and 4.8 at 7.6 eV.", "Light of 589 nm lies above the direct gap, so the index there is the real part of a complex one, which we haven't tested and which can change fast with the wavelength. The mean index doesn't rise from 656 nm to 486, where it is 2.11 and 2.09, so it has no Abbe number.", "Sunlight (AM1.5G) offers 37.1 mA/cm² above the band gap of 1.26 eV, of which a film 500 nm thick on a mirror, with no reflection at its front, absorbs 26.4. With only the radiative loss of a perfect absorber with that gap, a film's efficiency would be 23.2%.", "Without the coupling, by the same functional and shift, absorption would reach 1 per μm at 2.07 eV, which is 0.42 eV above its band gap of 1.65 eV; at 589 nm the absorption would be 1.1 per μm and the index 2.06; a film's efficiency would be 10.7%.", "The remaining notes are on the crystal's structure and ground state.", "At its size, the gap in r²SCAN+rVV10 is typically 20 to 40% too narrow, by our tests, and can be under half the real one."]}, "run_times": {"this_property": ["r²SCAN single point, 2 runs (6 atoms): 8 s (64 k-points) and 13 s (243 k-points) on 4 vCPUs (Intel Xeon).", "r²SCAN single point with band energies, 2 runs (6 atoms, 64 k-points): 8 s (bands at 18 k-points) and 12 s (bands at 53 k-points) on 4 vCPUs (Intel Xeon).", "HSE06 single point with band energies (6 atoms, 147 k-points, bands at 2 k-points): 47 s on 16 vCPUs (Intel Xeon).", "r²SCAN+SOC single point with band energies (6 atoms, 64 k-points, with a search for the band edges over many further k-points): 58 s on 16 vCPUs (Intel Xeon).", "r²SCAN+SOC single point with independent-particle optics (6 atoms, 144 k-points, 9,216-point k-mesh for the optics, 68 empty bands): 29 min on 16 vCPUs (Intel Xeon).", "r²SCAN single point with independent-particle optics (6 atoms, 144 k-points, 9,216-point k-mesh for the optics, 34 empty bands): 2.2 min on 16 vCPUs (Intel Xeon).", "r²SCAN single point with independent-particle optics (6 atoms, 100 k-points, 34 empty bands, k·p interpolation between the k-points): 1.9 min on 4 vCPUs (Intel Xeon).", "Together these used 9.0 vCPU-hours."]}}